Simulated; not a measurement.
{"formula": "NaMgPuCl6", "space_group": "P-31c", "property": "magnetic ground state among collinear orders", "method": {"name": "r²SCAN+U (U = 1 eV on Pu)", "program": "dft", "known_error": "Our tests don't give its error for the magnetic order of a compound of Np or Pu, and it can choose the wrong order, or give one to a crystal that really has none."}, "notes": ["The moments are spins alone, and a site's is that within a sphere whose radius is about 0.4 of its atom's shortest bond.", "The values with spin–orbit coupling rest on a further run, with no atom moved and the spins started along c. All the others leave it out. A small change in an actinide's spin doesn't show that the coupling matters little.", "The moments on plutonium are the spins alone, without the orbital moment, which opposes the spin and is usually as large or larger. The real moments on plutonium, and their order, may be quite different, or they may vanish. With five 5f electrons plutonium's real moment is about 1 μB at most, and with six it is zero, so a larger spin here doesn't mean a larger real moment.", "With spin–orbit coupling a gap in r²SCAN+U is usually too narrow, so it needn't be nearer the real one than the gap without."], "caution": "Some of these results are doubtful; see the notes after them.", "values": {"magnetic_order": "ferromagnetic", "kind_of_order_is_decided_in_this_method": false, "net_moment_μB_per_formula_unit": 5.0, "magnetisation_T": 0.24, "site_moments_μB": {"Pu": 4.72}, "with_spin_orbit": {"sizes_of_spin_moments_μB": {"Pu": 4.56}, "net_spin_moment_μB_per_formula_unit": 4.86}, "without_it_on_the_same_k_points": {"sizes_of_spin_moments_μB": {"Pu": 4.72}, "net_spin_moment_μB_per_formula_unit": 5.0}, "list_of_orders": [{"order": "parallel spins", "energy_meV_per_magnetic_atom": 0}, {"order": "spins opposed in none of the Pu–Pu pairs at 6.75 Å and half at 7.21 Å", "energy_meV_per_magnetic_atom": 0.0}, {"order": "spins opposed in none of the Pu–Pu pairs at 6.75 Å and all at 7.21 Å", "energy_meV_per_magnetic_atom": 0.0}, {"order": "spins opposed in half of the Pu–Pu pairs at 6.75 Å and half at 7.21 Å", "energy_meV_per_magnetic_atom": 0.0}, {"order": "spins opposed in all of the Pu–Pu pairs at 6.75 Å and half at 7.21 Å", "energy_meV_per_magnetic_atom": 0.1}]}, "structure": {"cell": {"a": 6.76, "c": 12.118}, "sites": [["Na", "2b", 0, 0, 0], ["Mg", "2c", "1/3", "2/3", 0.25], ["Pu", "2d", "2/3", "1/3", 0.25], ["Cl", "12i", 0.0254, 0.364, 0.1313]], "relaxed_in": "r²SCAN+U (U = 1 eV on Pu)", "starting_structure": "a calculated one from the Alexandria database"}, "ground_state": {"method": "r²SCAN+U", "program": "dft", "energy_above_hull_meV_per_atom": 24}, "notes_on_the_results": {"notes": ["By their coarse meshes of k-points, the list's energies can be several meV off.", "The lowest orders that were compared lie within 1 meV per magnetic atom of each other, so in this method the crystal would order only below about 10 K, if at all, unless other pairs of spins couple more strongly.", "The magnetic order is undecided, since the lowest states are too close to rank with confidence. One of them has opposed spins and no net moment, and the values are for another.", "This is the lowest state found from ten collinear starts. The list's distances and energies, per Pu, are from rougher runs with fewer k-points, on the structure relaxed from parallel spins. With the full k-points, and relaxed only where that promised a gain, the best other state (spins opposed in none of the pairs at 6.75 Å and all at 7.21 Å) lies within 0.1 meV per Pu of it. The list leaves out further states, from 0.0 up.", "An order of the f orbitals strains the crystal by up to 0.3%, which is averaged out in the structure that is given.", "The electrons with a U may settle in several states, and this is the lowest that a search found in this cell. The orbitals with a U have less symmetry than the starting structure, and the atoms were free to follow. A run that starts from free atoms' orbitals, with high parallel spins, ends instead in a metal. That lies 55 meV per atom above the lowest state that a search of the orbitals finds, with both on a starting guess that a learned potential had relaxed and DFT hadn't."]}}